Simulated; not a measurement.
{"formula": "HfRh6Zn5", "space_group": "Cmmm", "property": "orbital make-up of the electronic states", "method": {"name": "r²SCAN, with Löwdin's projections of the states", "program": "our DFT code", "known_error": "In our tests on 61 crystals, our DFT code and VASP agreed within 0.05 eV on a centre and 1 point on a share nine times in ten, but another choice of orbitals often changes a share by 10 to 60% of itself, and typically moves a centre by 0.1 eV, or by 0.3 for an early metal's d and 0.7 for a metal's p."}, "notes": ["Our DFT code projects the states on free atoms' orbitals, made orthogonal by Löwdin's method, and our own script averages over energy, so counts and shares are approximate.", "A shell's centre is the mean energy of the middle 80% of its filled states, over all its element's atoms, and its marks are the means around their 10% and 90% points. Its count includes its share of the bonds, so a formally empty shell has one too.", "In our tests against measurement (in arXiv:1505.05245 and arXiv:2007.11150), r²SCAN put the d states of Zn and Cd 1.6 to 3.2 eV too high.", "Energies are from the Fermi level, and states are counted down to −12 eV, or −17 for Hf 5d and Zn 3d. A shell may have gaps between its marks, so its centre is a mean and needn't be a level. Weight in a distant band can pull a mark far out, and the centre too.", "Densities of states are of both spins, and are converged to about 5%, except beside narrow peaks and in dips. Those at the Fermi level are averaged over about 0.1 eV, so beside a steep edge they take in its tail.", "The rest of the states lies in shells that aren't named, such as most elements' outer s, or in no orbital, as between the atoms. Most metals' empty p shells aren't projected on, so their neighbours' counts and shares take in part of that weight.", "These states are calculated without spin–orbit coupling, which would split Hf 5d."], "structure": {"cell": {"a": 4.291, "b": 12.8, "c": 6.063}, "sites": [["Hf", "2a", 0, 0, 0], ["Rh", "4l", 0, 0.5, 0.2588], ["Rh", "8n", 0, 0.1696, 0.2541], ["Zn", "2d", 0, 0, 0.5], ["Zn", "4i", 0, 0.3332, 0], ["Zn", "4j", 0, 0.3344, 0.5]], "relaxed_in": "r²SCAN", "starting_structure": "a calculated one from the Alexandria database"}, "values": {"filled_shells": {"Hf 5d": {"electrons_per_atom": 3.0, "centre_eV": -3.17, "lower_mark_eV": -5.9, "upper_mark_eV": -1.2}, "Rh 4d": {"electrons_per_atom": 8.6, "centre_eV": -2.21, "lower_mark_eV": -4.6, "upper_mark_eV": -0.7}, "Zn 3d": {"electrons_per_atom": 10.0, "centre_eV": -6.85, "lower_mark_eV": -7.2, "upper_mark_eV": -6.0}}, "states_at_the_fermi_level_per_eV_per_atom": 0.36, "mean_states_per_eV_per_atom_in_ranges_from_the_fermi_level": {"−1.5 to 0 eV": 1.1, "−0.3 to 0 eV": 0.42, "0 to 0.3 eV": 0.34, "0 to 1.5 eV": 0.25}, "shares_at_the_fermi_level_percent": {"Rh 4d": 70, "Hf 5d": 4, "Zn 3d": 2, "the rest": 24}, "states_at_the_fermi_level_per_eV_per_atom_of_its_element": {"Hf 5d": 0.19, "Rh 4d": 0.5, "Zn 3d": 0.013}}, "ground_state": {"method": "r²SCAN", "program": "our DFT code", "energy_above_hull_meV_per_atom": 0, "magnetic_order": "none"}, "notes_on_the_results": {"notes": ["Within 1.5 eV of the Fermi level the density of states, per eV and atom and averaged over about 0.1 eV, is highest (1.53) at −0.80 eV. Within 1.5 eV of the Fermi level it is lowest (0.14) at +0.95 eV."]}, "run_times": {"this_property": ["Our DFT code, r²SCAN single point with density of states (12 atoms, 486 k-points, 2,816-point k-mesh for the density of states): 43 s on 16 vCPUs (AMD EPYC)."]}}